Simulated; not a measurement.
{"formula": "Fe4PdPt5", "space_group": "P4/mmm", "property": "altermagnetism and spin splitting", "method": {"name": "r²SCAN", "program": "dft", "known_error": "Its classing of a given order agreed with a second analysis for all 137 antiferromagnets in our tests, so it is as sure as the calculated order and structure."}, "notes": ["These values belong to the calculated collinear order, which may well not be the real one, and another order would have others.", "The values leave out spin–orbit coupling.", "The remaining notes are on the crystal's structure and ground state.", "r²SCAN puts the magnetic metals Cr, Fe and Co too low in energy beside many of their compounds, so one that has been made can seem unstable, most of all where that element is among its competing phases.", "r²SCAN can give a metal moments that are too large, or that the real one lacks, and can choose the wrong order."], "caution": "The crystal's structure or ground state is in some doubt; see the notes after the results.", "values": {"is_altermagnet": false, "largest_spin_moment_within_a_sphere_μB": 3.32}, "structure": {"cell": {"a": 2.736, "c": 18.906}, "sites": [["Fe", "2g", 0, 0, 0.2045], ["Fe", "2g", 0, 0, 0.4017], ["Pd", "1a", 0, 0, 0], ["Pt", "1d", 0.5, 0.5, 0.5], ["Pt", "2h", 0.5, 0.5, 0.1092], ["Pt", "2h", 0.5, 0.5, 0.3035]], "relaxed_in": "r²SCAN", "starting_structure": "a calculated one from the Alexandria database"}, "ground_state": {"method": "r²SCAN", "program": "dft", "energy_above_hull_meV_per_atom": 3, "magnetic_order": "antiferromagnetic", "kind_of_order_is_decided_in_this_method": false}, "notes_on_the_results": {"notes": ["In the calculated order, spins are parallel out to 7.44 Å, and opposed in 1/5 of the Fe1–Fe1 pairs at 7.74 Å and in none of the Fe2–Fe2 pairs at 7.74 Å. An element's sites are numbered as they come in the structure. The real crystal's pattern can be another.", "It isn't an altermagnet, since a translation takes one spin's atoms to the other's, which makes the two spins' bands the same at every k-point. None of the orders that were searched is one.", "The remaining notes are on the crystal's structure and ground state.", "The magnetic order is undecided, since the lowest states are too close to rank with confidence."]}}